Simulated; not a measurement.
{"material": "amorphous Al₀.₈Si₀.₂O₁.₆ on monolayer WSe₂", "family": "amorphous insulators on monolayer channels", "design": {"channel": "WSe2", "host": "Al", "guest": "Si", "share": 0.2, "nitrogen": 0}, "what": "one periodic stack of amorphous Al₀.₈Si₀.₂O₁.₆ and monolayer WSe₂, with two interfaces", "formula": "Al44W12H8O92Se24Si11", "method": "A stack is periodic, with one perfect trigonal prismatic sheet of 12 formula units between the two faces of a film of the insulator. The film was melted and quenched alone by the learned potential PET-MAD, with every mass set to 25 u, and four hydrogens on each face, which extra anions balance (two H₂O in an oxide). Restraints kept it within 21 Å, the anions apart, and each hydrogen on an anion near its face. That potential, with D3's dispersion, laid the sheet on the film and set the stack's height. Then r²SCAN+rVV10 relaxed its atoms for up to about eight steps at Γ, and r²SCAN at one other k-point lined up the sheet and the film's middle by the potentials at their atoms. The insulator's edges are medians over 6 cells of the glass alone, which PET-MAD quenched and r²SCAN relaxed. They are from PBE0 with 1/ε∞ of exact exchange, in one snapshot of PET-MAD's zero-point and 300 K vibrations. The sheet is cut from the 2H crystal, as r²SCAN+rVV10 relaxes that. Its edges are the free sheet's in HSE06, each moved as spin–orbit coupling moves r²SCAN's. The code is our DFT code, but for the crystal, the spin–orbit shifts and the glass's ε∞, which are VASP's.", "check_against_measurements": {"summary": "This method failed its check, against 20 barriers for holes by photoemission on MoS₂ and WS₂ of one or more layers. A change of insulator was 1.31 eV off (root mean square), where 0.5 was allowed and predicting no change gives 1.28. The values were 1.0 eV off, and the worst, one each of TiO₂ and ZnO, 2.5 eV. Three changes of channel on silica were 0.95 eV off, against 0.57. Six conduction edges by internal photoemission were from 0.4 eV too low to 1.4 eV too high. These figures are from before hydrogen was tethered to the anions in the melt. The channel's gap, which the barrier for electrons subtracts, is unchecked, as are the density, the permittivity and the bonds.", "properties": {}}, "caveats": ["The barriers rest on the dipoles of the film's faces, which the potential and the assumed amount of hydrogen set, and the standard errors leave that out. The potential feels no long-range field, and nothing keeps a film unpolarised. So a stack's barriers are for the film's middle, between faces whose own can differ by 2 eV. An insulator that is grown on a sheet may meet it quite differently, and its screening of the sheet's gap isn't included.", "A stack has a gap if r²SCAN gives it over 0.3 eV at its one k-point. The others are averaged in, and the mean is unsound if they are the majority.", "By our own rule, a cell is partly crystallised if its cations' strongest Bragg peak is over half a perfect crystal's. Glassy ones have 0.15 to 0.4 of it, and some lie between.", "The hybrid's gaps of these glasses can miss those of real films by about 2 eV either way. Silica's is 9.9 eV against a measured 8.9 (Afanas'ev and Stesmans, 2000).", "The quick quench leaves defects in some films, such as molecules of water, or silicon with under four anions."], "this_stack": {"electron_barrier_ev": 1.975, "hole_barrier_ev": 3.789, "r2scan_gap_at_one_k_point_ev": 2.232}, "mean_of_all_stacks": {"electron_barrier_ev": 1.644, "hole_barrier_ev": 4.126, "percent_with_a_gap": 100.0}, "partly_crystallised": false, "strongest_bragg_peak_of_the_cations": 0.216, "closest_pair_across_without_hydrogen": {"atoms": "Se–O", "angstrom": 2.89}, "hydrogens_on_no_anion": 0, "oxygens_with_two_or_more_hydrogens": 1, "silicons_with_under_four_anions": 0, "quench_ps": 13.8, "structure_from_learned_potential": {"lattice_angstrom": [[11.424, 0.0, 0.0], [-5.712, 9.894, 0.0], [0.0, 0.0, 27.296]], "sites_fractional": [["W", 0.1852, 0.6838, 0.0635], ["Se", 0.8542, 0.3511, 0.0019], ["Se", 0.8523, 0.3505, 0.1242], ["W", 0.3526, 0.0172, 0.063], ["Se", 0.0196, 0.6831, 0.0022], ["Se", 0.0177, 0.6829, 0.1242], ["W", 0.1855, 0.1833, 0.0633], ["Se", 0.8525, 0.8495, 0.0026], ["Se", 0.852, 0.8502, 0.1238], ["W", 0.3524, 0.5169, 0.0643], ["Se", 0.0197, 0.184, 0.0022], ["Se", 0.0181, 0.1821, 0.1235], ["W", 0.5193, 0.851, 0.0636], ["Se", 0.187, 0.517, 0.0037], ["Se", 0.1852, 0.5177, 0.1243], ["W", 0.5194, 0.3506, 0.0626], ["Se", 0.1862, 0.017, 0.0023], ["Se", 0.186, 0.0171, 0.124], ["W", 0.6852, 0.683, 0.0632], ["Se", 0.3511, 0.3509, 0.0028], ["Se", 0.3531, 0.3493, 0.1241], ["W", 0.8521, 0.0171, 0.0629], ["Se", 0.5176, 0.6829, 0.003], ["Se", 0.52, 0.6843, 0.1246], ["W", 0.6873, 0.1847, 0.0628], ["Se", 0.3518, 0.8499, 0.0026], ["Se", 0.3522, 0.851, 0.1243], ["W", 0.8522, 0.5166, 0.063], ["Se", 0.5194, 0.1832, 0.002], ["Se", 0.5207, 0.1851, 0.123], ["W", 0.0195, 0.8498, 0.0632], ["Se", 0.686, 0.5173, 0.0019], ["Se", 0.6848, 0.5159, 0.1235], ["W", 0.0188, 0.35, 0.0634], ["Se", 0.6859, 0.0172, 0.0024], ["Se", 0.6864, 0.018, 0.1241], ["O", 0.3162, 0.8269, 0.2957], ["Al", 0.4132, 0.6858, 0.673], ["O", 0.1001, 0.9526, 0.4465], ["Al", 0.6624, 0.3676, 0.7499], ["O", 0.7882, 0.6688, 0.2213], ["Al", 0.6774, 0.9322, 0.8601], ["Al", 0.3955, 0.91, 0.8709], ["Al", 0.4341, 0.4755, 0.6441], ["O", 0.0636, 0.2287, 0.3083], ["O", 0.6295, 0.0555, 0.7443], ["Al", 0.0915, 0.4868, 0.3935], ["Al", 0.4905, 0.8382, 0.5592], ["O", 0.9465, 0.2407, 0.5281], ["O", 0.9187, 0.9777, 0.2777], ["O", 0.9582, 0.6217, 0.6183], ["O", 0.0186, 0.8663, 0.6478], ["O", 0.66, 0.879, 0.5414], ["Al", 0.6591, 0.1456, 0.8041], ["Al", 0.2109, 0.373, 0.2731], ["O", 0.3879, 0.1603, 0.4103], ["O", 0.8588, 0.2422, 0.2682], ["O", 0.2064, 0.6378, 0.3606], ["Al", 0.882, 0.068, 0.6635], ["Al", 0.756, 0.6354, 0.3704], ["Si", 0.2285, 0.4673, 0.5796], ["Al", 0.1467, 0.9213, 0.6044], ["O", 0.2107, 0.803, 0.6068], ["O", 0.3058, 0.0503, 0.6194], ["O", 0.165, 0.9768, 0.2844], ["Al", 0.5354, 0.3574, 0.8361], ["O", 0.3253, 0.156, 0.7204], ["Al", 0.5022, 0.1381, 0.377], ["O", 0.0673, 0.2912, 0.8374], ["O", 0.8723, 0.9263, 0.5013], ["Si", 0.03, 0.1891, 0.5605], ["O", 0.1727, 0.3349, 0.2118], ["Al", 0.9097, 0.1845, 0.816], ["O", 0.3558, 0.2363, 0.8158], ["O", 0.8546, 0.4893, 0.2629], ["Si", 0.7053, 0.7147, 0.6949], ["Al", 0.2488, 0.6328, 0.2984], ["O", 0.1128, 0.4858, 0.2752], ["O", 0.4284, 0.7674, 0.7269], ["O", 0.8023, 0.7478, 0.5914], ["O", 0.1235, 0.0421, 0.8694], ["Al", 0.7359, 0.9488, 0.4827], ["O", 0.7328, 0.4852, 0.3917], ["O", 0.9173, 0.0512, 0.5966], ["O", 0.5576, 0.6492, 0.6685], ["O", 0.5204, 0.3931, 0.7546], ["O", 0.8192, 0.9202, 0.8859], ["O", 0.8233, 0.5103, 0.7651], ["O", 0.4961, 0.0718, 0.6649], ["Al", 0.5265, 0.7135, 0.4079], ["Si", 0.172, 0.6022, 0.8545], ["O", 0.5316, 0.8757, 0.8985], ["Al", 0.0497, 0.9811, 0.5042], ["O", 0.6386, 0.7674, 0.2734], ["O", 0.4393, 0.7984, 0.624], ["O", 0.2747, 0.5615, 0.8274], ["Si", 0.3008, 0.5934, 0.4842], ["O", 0.6859, 0.2831, 0.7026], ["O", 0.0095, 0.6779, 0.4394], ["O", 0.0489, 0.3093, 0.4143], ["Al", 0.4016, 0.1736, 0.6627], ["O", 0.7831, 0.653, 0.3068], ["O", 0.1656, 0.5706, 0.4511], ["O", 0.4473, 0.136, 0.3153], ["O", 0.0574, 0.6145, 0.5363], ["O", 0.4813, 0.9831, 0.5613], ["O", 0.6616, 0.5235, 0.8404], ["Al", 0.1165, 0.0936, 0.2985], ["O", 0.1627, 0.551, 0.6067], ["O", 0.4449, 0.2943, 0.8945], ["O", 0.7912, 0.8879, 0.701], ["O", 0.3861, 0.5234, 0.5907], ["O", 0.498, 0.9698, 0.8179], ["Al", 0.8138, 0.8868, 0.5639], ["O", 0.0261, 0.1952, 0.689], ["O", 0.6795, 0.211, 0.3885], ["O", 0.0683, 0.8919, 0.5492], ["O", 0.3757, 0.7277, 0.5158], ["O", 0.6476, 0.8577, 0.801], ["O", 0.8871, 0.8042, 0.8104], ["Al", 0.0157, 0.1799, 0.3714], ["O", 0.2543, 0.3372, 0.7551], ["Al", 0.5171, 0.6647, 0.3155], ["O", 0.3692, 0.0356, 0.89], ["O", 0.3977, 0.1119, 0.2307], ["O", 0.219, 0.464, 0.52], ["O", 0.4556, 0.3404, 0.6484], ["O", 0.0871, 0.429, 0.7469], ["Al", 0.6839, 0.0472, 0.3975], ["Al", 0.9343, 0.4068, 0.2873], ["Al", 0.3952, 0.946, 0.6158], ["O", 0.8355, 0.0851, 0.3591], ["Al", 0.0215, 0.57, 0.4784], ["Al", 0.1837, 0.4099, 0.7977], ["O", 0.751, 0.1055, 0.8498], ["O", 0.6012, 0.6434, 0.3691], ["O", 0.5922, 0.417, 0.2632], ["Al", 0.8572, 0.1012, 0.2914], ["Al", 0.8047, 0.7931, 0.2664], ["Si", 0.6467, 0.1297, 0.69], ["O", 0.4596, 0.7521, 0.3548], ["Al", 0.2227, 0.0531, 0.3999], ["O", 0.3041, 0.4954, 0.678], ["O", 0.6401, 0.8754, 0.4296], ["O", 0.9013, 0.4052, 0.4532], ["O", 0.9126, 0.0335, 0.7977], ["O", 0.9428, 0.4275, 0.3556], ["O", 0.1933, 0.881, 0.3814], ["O", 0.0456, 0.5701, 0.8187], ["Al", 0.3177, 0.9856, 0.2816], ["O", 0.1158, 0.099, 0.3677], ["Si", 0.0422, 0.8106, 0.4114], ["Al", 0.2978, 0.1272, 0.87], ["O", 0.3516, 0.5495, 0.2916], ["O", 0.1114, 0.1452, 0.5242], ["O", 0.4891, 0.9756, 0.3847], ["Al", 0.8018, 0.3852, 0.3961], ["O", 0.1065, 0.5067, 0.9036], ["Al", 0.9509, 0.4521, 0.7749], ["O", 0.841, 0.275, 0.7852], ["Al", 0.4442, 0.2612, 0.2733], ["O", 0.905, 0.7858, 0.3866], ["Al", 0.7799, 0.6252, 0.7978], ["O", 0.403, 0.5919, 0.4441], ["Al", 0.7943, 0.8692, 0.7711], ["Al", 0.9278, 0.2657, 0.4673], ["Al", 0.5254, 0.8852, 0.7681], ["O", 0.2896, 0.2627, 0.2824], ["O", 0.6998, 0.6862, 0.7535], ["O", 0.784, 0.108, 0.4545], ["O", 0.7889, 0.6473, 0.6742], ["Si", 0.7503, 0.5435, 0.2601], ["Si", 0.3589, 0.2756, 0.7574], ["Si", 0.0983, 0.6465, 0.5921], ["Si", 0.8972, 0.722, 0.6299], ["Al", 0.3433, 0.8219, 0.3629], ["O", 0.6763, 0.9921, 0.275], ["Al", 0.9681, 0.9584, 0.8446], ["O", 0.7479, 0.0992, 0.6598], ["O", 0.1318, 0.3095, 0.5972], ["O", 0.6091, 0.2671, 0.8068], ["O", 0.2535, 0.7562, 0.8716], ["Al", 0.1516, 0.3561, 0.7038], ["H", 0.1035, 0.3544, 0.2022], ["H", 0.6455, 0.8851, 0.2704], ["H", 0.3437, 0.0985, 0.2017], ["H", 0.6525, 0.0325, 0.2487], ["H", 0.5052, 0.8068, 0.9233], ["H", 0.8215, 0.8944, 0.9197], ["H", 0.0787, 0.4141, 0.8949], ["H", 0.4883, 0.2885, 0.924]]}, "structure_after_r2scan": {"lattice_angstrom": [[11.424, 0.0, 0.0], [-5.712, 9.894, 0.0], [0.0, 0.0, 27.296]], "sites_fractional": [["W", 0.2085, 0.6969, 0.064], ["Se", 0.8774, 0.3638, 0.0019], ["Se", 0.8763, 0.3636, 0.1248], ["W", 0.3765, 0.0306, 0.0634], ["Se", 0.0431, 0.696, 0.0019], ["Se", 0.041, 0.6959, 0.125], ["W", 0.2086, 0.197, 0.0636], ["Se", 0.8756, 0.8617, 0.0025], ["Se", 0.8758, 0.8632, 0.1243], ["W", 0.3763, 0.5302, 0.0651], ["Se", 0.0427, 0.1972, 0.0017], ["Se", 0.0398, 0.1935, 0.1239], ["W", 0.5425, 0.8635, 0.0641], ["Se", 0.2119, 0.5312, 0.0036], ["Se", 0.2089, 0.5313, 0.1252], ["W", 0.5421, 0.3632, 0.0629], ["Se", 0.2098, 0.0306, 0.0023], ["Se", 0.2086, 0.03, 0.1243], ["W", 0.709, 0.6954, 0.0637], ["Se", 0.3742, 0.365, 0.0029], ["Se", 0.376, 0.3618, 0.1253], ["W", 0.8752, 0.0294, 0.0628], ["Se", 0.5414, 0.6957, 0.0032], ["Se", 0.5444, 0.6975, 0.1257], ["W", 0.7108, 0.1976, 0.0632], ["Se", 0.3748, 0.8629, 0.0029], ["Se", 0.3757, 0.8642, 0.1252], ["W", 0.8758, 0.5296, 0.0632], ["Se", 0.543, 0.1963, 0.0021], ["Se", 0.5447, 0.1983, 0.124], ["W", 0.0427, 0.8623, 0.0633], ["Se", 0.7092, 0.5297, 0.0018], ["Se", 0.708, 0.5277, 0.1242], ["W", 0.0429, 0.3634, 0.0636], ["Se", 0.7083, 0.0296, 0.0022], ["Se", 0.7103, 0.0309, 0.1246], ["O", 0.3099, 0.8246, 0.2951], ["Al", 0.407, 0.6816, 0.6733], ["O", 0.0937, 0.9515, 0.4459], ["Al", 0.658, 0.3638, 0.7506], ["O", 0.7835, 0.6697, 0.2212], ["Al", 0.6736, 0.9276, 0.8607], ["Al", 0.3911, 0.9041, 0.8718], ["Al", 0.4266, 0.4702, 0.6442], ["O", 0.0591, 0.2284, 0.3078], ["O", 0.6231, 0.0505, 0.7447], ["Al", 0.0868, 0.4856, 0.3926], ["Al", 0.4833, 0.8347, 0.5592], ["O", 0.9392, 0.238, 0.5277], ["O", 0.9141, 0.9778, 0.2767], ["O", 0.9514, 0.6181, 0.618], ["O", 0.0116, 0.8621, 0.6473], ["O", 0.6529, 0.8764, 0.5408], ["Al", 0.6526, 0.1398, 0.8047], ["Al", 0.2074, 0.3728, 0.2731], ["O", 0.3825, 0.1574, 0.4096], ["O", 0.8528, 0.2418, 0.2685], ["O", 0.202, 0.6363, 0.3605], ["Al", 0.8765, 0.0647, 0.6635], ["Al", 0.7502, 0.6336, 0.37], ["Si", 0.2219, 0.4631, 0.5793], ["Al", 0.1404, 0.9175, 0.6041], ["O", 0.2035, 0.7983, 0.6067], ["O", 0.2986, 0.0447, 0.6204], ["O", 0.1604, 0.9756, 0.2849], ["Al", 0.532, 0.3516, 0.8384], ["O", 0.3196, 0.1504, 0.7213], ["Al", 0.4974, 0.1367, 0.3764], ["O", 0.0612, 0.286, 0.8375], ["O", 0.8658, 0.9238, 0.5011], ["Si", 0.0218, 0.1856, 0.5601], ["O", 0.1762, 0.3421, 0.2113], ["Al", 0.9039, 0.1795, 0.816], ["O", 0.3546, 0.2348, 0.8162], ["O", 0.8489, 0.4891, 0.2626], ["Si", 0.6985, 0.7106, 0.6948], ["Al", 0.2432, 0.6317, 0.2979], ["O", 0.1067, 0.485, 0.2755], ["O", 0.423, 0.7634, 0.7272], ["O", 0.7956, 0.7447, 0.5907], ["O", 0.1201, 0.0383, 0.8687], ["Al", 0.7295, 0.9461, 0.4819], ["O", 0.7265, 0.4828, 0.3908], ["O", 0.9099, 0.048, 0.5962], ["O", 0.5506, 0.6441, 0.6685], ["O", 0.5163, 0.3887, 0.7527], ["O", 0.8168, 0.917, 0.8855], ["O", 0.8199, 0.5066, 0.7653], ["O", 0.4897, 0.0666, 0.6653], ["Al", 0.5201, 0.7107, 0.4072], ["Si", 0.1672, 0.596, 0.8564], ["O", 0.5278, 0.8713, 0.8985], ["Al", 0.0438, 0.9785, 0.5038], ["O", 0.6339, 0.7671, 0.2733], ["O", 0.4332, 0.7939, 0.6242], ["O", 0.27, 0.556, 0.8288], ["Si", 0.2932, 0.5902, 0.4839], ["O", 0.679, 0.2782, 0.7029], ["O", 0.0037, 0.6778, 0.4404], ["O", 0.0421, 0.3076, 0.4138], ["Al", 0.3954, 0.1683, 0.6635], ["O", 0.7777, 0.6527, 0.3066], ["O", 0.1578, 0.5668, 0.451], ["O", 0.4427, 0.1346, 0.3147], ["O", 0.0498, 0.6086, 0.5362], ["O", 0.4732, 0.9785, 0.5619], ["O", 0.6569, 0.5177, 0.8398], ["Al", 0.1132, 0.0937, 0.2978], ["O", 0.1563, 0.5468, 0.6065], ["O", 0.4399, 0.2873, 0.8958], ["O", 0.7842, 0.8834, 0.7006], ["O", 0.3791, 0.5176, 0.5906], ["O", 0.4922, 0.9646, 0.8183], ["Al", 0.806, 0.8839, 0.5634], ["O", 0.0216, 0.1914, 0.6887], ["O", 0.6747, 0.2092, 0.3881], ["O", 0.0641, 0.8897, 0.5486], ["O", 0.3668, 0.7228, 0.5166], ["O", 0.6428, 0.8536, 0.8013], ["O", 0.8824, 0.7995, 0.81], ["Al", 0.0097, 0.1777, 0.3707], ["O", 0.2504, 0.3335, 0.7555], ["Al", 0.5121, 0.6627, 0.3149], ["O", 0.366, 0.0315, 0.8895], ["O", 0.3925, 0.1111, 0.2302], ["O", 0.2131, 0.4601, 0.5197], ["O", 0.4466, 0.334, 0.6483], ["O", 0.0826, 0.4248, 0.7478], ["Al", 0.6785, 0.0453, 0.3965], ["Al", 0.9286, 0.4066, 0.2869], ["Al", 0.3885, 0.9414, 0.6164], ["O", 0.8299, 0.0827, 0.3582], ["Al", 0.0138, 0.5668, 0.478], ["Al", 0.1794, 0.4053, 0.7987], ["O", 0.7459, 0.1004, 0.8497], ["O", 0.595, 0.6403, 0.3688], ["O", 0.5864, 0.4171, 0.2631], ["Al", 0.8521, 0.1004, 0.2903], ["Al", 0.8003, 0.7937, 0.266], ["Si", 0.6404, 0.125, 0.6905], ["O", 0.4547, 0.7503, 0.3542], ["Al", 0.2174, 0.0515, 0.3993], ["O", 0.2974, 0.491, 0.6781], ["O", 0.6339, 0.8727, 0.4289], ["O", 0.8934, 0.4026, 0.453], ["O", 0.907, 0.0289, 0.7973], ["O", 0.9373, 0.4274, 0.3555], ["O", 0.1872, 0.8783, 0.3815], ["O", 0.0407, 0.5633, 0.8204], ["Al", 0.3131, 0.9844, 0.2808], ["O", 0.1108, 0.0982, 0.3673], ["Si", 0.0368, 0.8091, 0.4113], ["Al", 0.294, 0.1229, 0.8701], ["O", 0.3461, 0.5483, 0.2918], ["O", 0.104, 0.1422, 0.524], ["O", 0.4848, 0.9742, 0.3837], ["Al", 0.7957, 0.3832, 0.3957], ["O", 0.1024, 0.5007, 0.9055], ["Al", 0.9462, 0.4474, 0.7762], ["O", 0.8352, 0.2702, 0.7852], ["Al", 0.4392, 0.2596, 0.2724], ["O", 0.8991, 0.7835, 0.3865], ["Al", 0.7756, 0.6211, 0.7978], ["O", 0.3957, 0.5905, 0.4437], ["Al", 0.7889, 0.8644, 0.7713], ["Al", 0.9211, 0.2638, 0.4668], ["Al", 0.5196, 0.8802, 0.7687], ["O", 0.2843, 0.2608, 0.2822], ["O", 0.6943, 0.6817, 0.7533], ["O", 0.7789, 0.1053, 0.4537], ["O", 0.7817, 0.6432, 0.6736], ["Si", 0.7449, 0.5438, 0.2597], ["Si", 0.3559, 0.2727, 0.7577], ["Si", 0.0916, 0.642, 0.5918], ["Si", 0.8898, 0.7178, 0.6293], ["Al", 0.3393, 0.8207, 0.3622], ["O", 0.6713, 0.9913, 0.2735], ["Al", 0.9644, 0.9541, 0.844], ["O", 0.7424, 0.0956, 0.6602], ["O", 0.1241, 0.3057, 0.5968], ["O", 0.6046, 0.2629, 0.8073], ["O", 0.2488, 0.7503, 0.8734], ["Al", 0.1464, 0.3518, 0.7047], ["H", 0.1099, 0.3656, 0.2011], ["H", 0.6395, 0.8846, 0.269], ["H", 0.34, 0.0986, 0.2008], ["H", 0.6459, 0.0334, 0.2483], ["H", 0.503, 0.8043, 0.924], ["H", 0.8226, 0.896, 0.9196], ["H", 0.0719, 0.4075, 0.8968], ["H", 0.4823, 0.2775, 0.9249]]}, "definitions": "The barrier for holes is the channel's valence edge less the insulator's, and that for electrons is the insulator's conduction edge less the channel's. By our own rule, the glass's valence edge passes over one filled level for every 20 anions, which in oxides usually puts it 0.2 to 0.7 eV under the highest, and with nitrogen can put it further. Its conduction edge passes over up to as many empty levels that are spread over fewer than ten atoms.", "run_times": ["r²SCAN and HSE06 on the channel in our DFT code, 2 runs (3 to 12 atoms): 24 to 45 s each on 16 vCPUs (AMD EPYC, Intel Xeon).", "melt, quench and vibrations of the glass with PET-MAD, 6 runs (117 atoms): 1,820 to 1,961 s each on 4 vCPUs (AMD EPYC).", "r²SCAN relaxation of the glass in our DFT code, 6 runs (117 atoms): 81 to 266 s each on 16 vCPUs (AMD EPYC).", "levels of the glass in our DFT code, once with HSE06 and twice with dielectric-dependent PBE0, 6 runs (117 atoms): 115 to 319 s each on 16 vCPUs (AMD EPYC).", "melt and quench of the film with PET-MAD, 16 runs (155 atoms): 1,679 to 3,395 s each on 4 vCPUs (AMD EPYC, Intel Xeon).", "relaxation of the sheet on the film with PET-MAD and D3, 16 runs (191 atoms): 512 to 1,064 s each on 4 vCPUs (AMD EPYC).", "r²SCAN+rVV10 relaxation of the stack in our DFT code, 16 runs (191 atoms): 76 to 175 s each on 16 vCPUs (AMD EPYC, Intel Xeon)."]}